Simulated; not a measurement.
{"formula": "MgZnTe2", "space_group": "Pmn2_1", "property": "Raman spectrum", "method": {"name": "harmonic modes at Γ, from force constants by displacements in r²SCAN+rVV10, and Born charges and Raman tensors by perturbation theory in r²SCAN, with Placzek's formula for a powder's areas at 532 nm and 300 K, off resonance", "program": "The DFT code, with our own scripts for the modes, their symmetries and their areas", "known_error": "In our tests on 40 insulators, half of 110 measured Raman lines were met within 1.4%, and nine in ten within 7%; the line of largest area was the one that is measured strongest in 8 of 10 crystals (whose spectra we took from memory), and no efficiency was set against a measured one."}, "notes": ["Strongest means of largest area. Widths aren't calculated, and a narrow line may stand taller.", "Only a few kinds of bond are examined in naming a mode's motion, so it may also stretch others.", "Stability away from Γ wasn't calculated.", "The values leave out spin–orbit coupling.", "The remaining notes are on the crystal's structure and ground state.", "The gap in r²SCAN+rVV10 is typically 20 to 30% too narrow, by our tests.", "With spin–orbit coupling a gap in r²SCAN+rVV10 is usually too narrow, so it needn't be nearer the real one than the gap without."], "caution": "Some of these results are doubtful; see the notes after them.", "values": {"lines_allowed_by_symmetry": 21, "strongest_line_cm-1": 71, "strongest_line_percent_of_area": 34, "strongest_line_efficiency_1e-9_per_cm_per_sr": 49, "total_efficiency_1e-9_per_cm_per_sr": 150, "lines": [{"frequency_cm-1": 46, "symmetry": "A2", "area_percent_of_strongest": null, "kinetic_energy_and_motion": "Te 78%"}, {"frequency_cm-1": 47, "symmetry": "B1", "area_percent_of_strongest": null, "kinetic_energy_and_motion": "Te 74%, Zn 17%"}, {"frequency_cm-1": 54, "symmetry": "A2", "area_percent_of_strongest": "<1", "kinetic_energy_and_motion": "Te 60%, Zn 35%"}, {"frequency_cm-1": 55, "symmetry": "A1", "area_percent_of_strongest": 3, "kinetic_energy_and_motion": "Te 69%, Zn 22%"}, {"frequency_cm-1": 71, "symmetry": "A1", "area_percent_of_strongest": 100, "kinetic_energy_and_motion": "Te 67%, Zn 26%"}, {"frequency_cm-1": 72, "symmetry": "B2", "area_percent_of_strongest": 83, "kinetic_energy_and_motion": "Te 68%, Zn 23%"}, {"frequency_cm-1": 110, "symmetry": "A1", "area_percent_of_strongest": 10, "kinetic_energy_and_motion": "Te 87%"}, {"frequency_cm-1": 110, "symmetry": "B2", "area_percent_of_strongest": 5, "kinetic_energy_and_motion": "Te 87%"}, {"frequency_cm-1": 134, "symmetry": "B2", "area_percent_of_strongest": "<1", "kinetic_energy_and_motion": "Te 98%"}, {"frequency_cm-1": 166, "symmetry": "A2", "area_percent_of_strongest": 9, "kinetic_energy_and_motion": "Zn 55%, Te 45%; stretches Zn–Te"}, {"frequency_cm-1": 167, "symmetry": "B1", "area_percent_of_strongest": 4, "kinetic_energy_and_motion": "Zn 64%, Te 36%; stretches Zn–Te"}, {"frequency_cm-1": 170, "symmetry": "B2", "area_percent_of_strongest": 4, "kinetic_energy_and_motion": "Zn 66%, Te 34%; stretches Zn–Te"}, {"frequency_cm-1": 172, "symmetry": "A1", "area_percent_of_strongest": 8, "kinetic_energy_and_motion": "Zn 62%, Te 38%; stretches Zn–Te"}, {"frequency_cm-1": 178, "symmetry": "A1", "area_percent_of_strongest": 7, "kinetic_energy_and_motion": "Zn 59%, Te 41%; stretches Zn–Te"}, {"frequency_cm-1": 180, "symmetry": "B2", "area_percent_of_strongest": 3, "kinetic_energy_and_motion": "Zn 79%, Te 21%; stretches Zn–Te"}, {"frequency_cm-1": 245, "symmetry": "A1", "area_percent_of_strongest": 23, "kinetic_energy_and_motion": "Mg 85%; stretches Mg–Te"}, {"frequency_cm-1": 246, "symmetry": "A2", "area_percent_of_strongest": 2, "kinetic_energy_and_motion": "Mg 84%, Te 16%; stretches Mg–Te"}, {"frequency_cm-1": 250, "symmetry": "B1", "area_percent_of_strongest": 18, "kinetic_energy_and_motion": "Mg 84%, Te 16%; stretches Mg–Te"}, {"frequency_cm-1": 254, "symmetry": "B2", "area_percent_of_strongest": 5, "kinetic_energy_and_motion": "Mg 87%; stretches Mg–Te"}, {"frequency_cm-1": 260, "symmetry": "A1", "area_percent_of_strongest": 8, "kinetic_energy_and_motion": "Mg 88%; stretches Mg–Te"}, {"frequency_cm-1": 278, "symmetry": "B2", "area_percent_of_strongest": 2, "kinetic_energy_and_motion": "Mg 94%; stretches Mg–Te"}], "optical_modes_by_where_symmetry_allows_them": {"Raman": "4A2", "Raman and infrared": "7A1 + 3B1 + 7B2"}, "mean_electronic_permittivity": 6.23}, "structure": {"cell": {"a": 4.408, "b": 8.892, "c": 6.26}, "sites": [["Mg", "2a", 0, 0.1315, 0], ["Zn", "2a", 0, 0.6169, 0.0024], ["Te", "2a", 0, 0.3843, 0.2641], ["Te", "2a", 0, 0.8656, 0.2341]], "relaxed_in": "r²SCAN+rVV10", "starting_structure": "a calculated one from the Alexandria database"}, "ground_state": {"method": "r²SCAN+rVV10", "program": "dft", "energy_above_hull_meV_per_atom": 15, "magnetic_order": "none"}, "notes_on_the_results": {"notes": ["Its lines under 50 cm⁻¹ aren't counted among the strongest, in the shares or in the efficiencies. They lie close to the laser's own line, and their areas go nearly as the inverse square of an unsure frequency. As calculated, and in percent of the strongest line above 50 cm⁻¹, those areas are 46 at 46 and 55 at 47 cm⁻¹.", "The line at 72 cm⁻¹ is 83% as strong as the strongest, so a small error could make them change places.", "A spectrum might not resolve the strongest and the line at 71.8 cm⁻¹. As one line, they would have an efficiency of 90.3 × 10⁻⁹ per cm and steradian, but only vibrations that symmetry makes equal count as one line here.", "In the vibration at 71 cm⁻¹, with the largest move of an atom taken as 0.1 Å, the first-order changes of length include −0.01 to +0.03 Å for Zn–Te (2.64 to 2.66 Å long, and changing most at 2.64) and −0.02 to 0.00 Å for Mg–Te (2.76 to 2.79 Å long, and changing most at 2.79).", "For the three strongest lines above 50 cm⁻¹, the sites with at least 15% of the kinetic energy are: Te2 (39%), Te1 (28%) and Zn (26%) in the A1 line at 71 cm⁻¹; Te2 (37%), Te1 (31%) and Zn (23%) in the B2 line at 72 cm⁻¹; Mg (85%) in the A1 line at 245 cm⁻¹. An element's sites are numbered in the structure's order.", "With a least direct gap of only 2.32 eV in r²SCAN+rVV10, the Raman strengths are rough, and in our test a gap of 1.2 eV gave ZnO the wrong strongest line. They grow fast as a gap narrows, so any error in the gap shows in them, and a laser of 2.33 eV that is near the real gap, or above it, gives other strengths, by resonance.", "Polar modes are given at their transverse frequencies, with only the Raman area that is scattered within about 15 cm⁻¹ of those. Their longitudinal and oblique waves scatter at other frequencies, up to 286 cm⁻¹, and are left out of the lines, the total and the shares."]}, "run_times": {"this_property": ["r²SCAN+rVV10 finite-difference Γ-point phonons with their ground state (8 atoms, 72 k-points): 51 s on 16 vCPUs (AMD EPYC).", "r²SCAN DFPT permittivity and Born charges with their ground state (8 atoms, 72 k-points, 192-point k-mesh for the density and further k-points of its own for the field's response): 47 s on 16 vCPUs (AMD EPYC).", "r²SCAN DFPT Raman tensors and χ⁽²⁾ with their ground state (8 atoms, 60 k-points, 350-point k-mesh for the density and further k-points of its own for the field's response): 13 min on 16 vCPUs (Intel Xeon).", "Together these used 4.0 vCPU-hours."]}}